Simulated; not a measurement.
{"formula": "VO", "space_group": "Pmmn", "property": "sound speeds, the Debye temperature, and rough estimates of the thermal conductivity", "method": {"name": "Christoffel's equation for sound, starting from the crystal as relaxed in RPBE", "program": "dft", "run_in": "RPBE", "by_quantity": ["Debye temperature, longitudinal speed of sound, transverse speed of sound: RPBE, from the elastic constants"], "in_general": "The elastic constants, from strained cells in the ground state's own method, give the speeds and the Debye temperature. Cahill's model gives the conductivity of a glass, and Slack's formula a rough one for the crystal, with no scattering calculated and the anharmonicity guessed from Poisson's ratio. In our test on 51 measured crystals, with r²SCAN's elastic constants, Slack's was typically off by a factor of 2.6, either way. The ground state's own program gives the stresses. Our own scripts fit the elastic constants to them, and apply the published formulas.", "caveats": ["Real VO has many of both its V and its O sites empty. This is the ideal structure, with none empty."]}, "structure": {"origin_choice": 2, "cell": {"a": 3.211, "b": 4.245, "c": 2.915}, "sites": [["V", "2a", 0.25, 0.25, 0.1913], ["O", "2b", 0.25, 0.75, 0.2992]], "relaxed_in": "RPBE", "starting_structure": "a calculated one from the Materials Project"}, "values": {"longitudinal_sound_speed_of_a_polycrystal_in_km/s": 6.47, "shear_sound_speed_of_a_polycrystal_in_km/s": 3.17, "Debye_mean_of_the_sound_speeds_in_km/s": 3.13, "highest_sound_speed_in_any_direction_in_km/s": 8.42, "lowest_sound_speed_in_any_direction_in_km/s": 1.39, "acoustic_impedance_of_a_polycrystal_in_MRayl": 36.2, "Debye_temperature_from_the_elastic_constants_in_K": 434, "least_lattice_thermal_conductivity_at_300_K_by_Cahill's_model_in_W/(m_K)": 1.26, "lattice_thermal_conductivity_at_300_K_by_Slack's_formula_in_W/(m_K)": 5.5}, "notes_on_the_results": {"notes": ["Sound, from the elastic constants by the DFT code's RPBE: in a polycrystal 6.47 km/s lengthwise and 3.17 in shear, from a bulk modulus of 159 GPa, a shear modulus of 56.2 GPa and a density of 5.60 g/cm³. Its acoustic impedance is 36.2 MRayl.", "The three waves' speeds in km/s are 7.74, 5.43 and 1.99 along a; 7.93, 1.99 and 1.39 along b; 6.38, 5.43 and 1.39 along c. Over all directions they range from 1.39 to 8.42.", "Debye temperature: 434 K, from a mean speed of 3.13 km/s, which is over the single crystal's directions and weights the slowest waves most.", "Cahill's model gives 1.26 W/(m K) at 300 K for the conductivity that its lattice would have as a glass, which is roughly the least that it could have.", "Slack's formula gives 5.5 W/(m K) at 300 K, for 4 atoms in the primitive cell and a Grüneisen parameter of 2.07, which is only guessed from Poisson's ratio, 0.34. No scattering of phonons was calculated."]}, "run_times": {"this_calculation": ["RPBE relaxation in a fixed cell for the elastic constants, 7 runs (8 atoms, 630 k-points, spin-polarised): from 5 s (1 step) to 47 s (4 steps) on 16 vCPUs, summing to 2.4 min."]}}